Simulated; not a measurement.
{"material": "amorphous Sr₃₉Ta₃₁Zr₃₀ oxide", "nominal_atomic_percent": {"O": 63.83, "Sr": 14.1, "Ta": 11.21, "Zr": 10.85}, "how_its_cells_were_made": "The learned potential PET-MAD-S 1.6 cooled 6 melts of about 100 atoms (starting temperature 4300 to 4500 K) at 94 to 99 K/ps, with its pressure corrected to DFT's, to 45% of their starting temperature, and then to 300 K in a few ps. VASP, in r²SCAN+rVV10 without spin, then relaxed each glass's atoms and volume at 0 K. Springs kept the hot anions from pairing. So fast a quench leaves more disorder than a real glass has, and the composition may really crystallise or unmix.", "cell": "Number 4 of 6. One cell's values scatter about the glass's.", "atoms_in_the_cell": {"O": 61, "Sr": 14, "Ta": 10, "Zr": 11}, "structure": {"method": "A learned potential's quench, last relaxed in r²SCAN+rVV10 by our DFT code.", "cubic_cell_side_angstrom": 11.218, "positions_angstrom": {"O": [[2.51, 0.01, 4.17], [10.16, 3.24, 0.41], [2.09, 8.04, 1.48], [8.71, 2.05, 2.68], [2.03, 8.39, 8.04], [10.91, 7.45, 6.37], [1.75, 2.89, 6.74], [1.78, 11.02, 1.58], [1.22, 2.62, 1.45], [3.41, 6.49, 9.84], [4.57, 2.7, 8.01], [5.01, 1.36, 5.41], [4.7, 7.74, 7.85], [3.6, 5.5, 6.53], [5.17, 9.63, 5.16], [4.02, 1.56, 2.57], [10.49, 2.42, 6.25], [9.51, 6.65, 4.0], [2.05, 2.64, 4.16], [7.41, 3.63, 10.62], [10.55, 0.02, 5.97], [8.85, 1.14, 10.82], [4.62, 5.76, 3.51], [6.62, 10.66, 0.05], [7.01, 8.55, 3.19], [1.53, 5.61, 2.72], [7.43, 5.89, 2.51], [10.64, 4.82, 6.45], [7.85, 1.08, 5.89], [6.3, 3.85, 6.01], [7.93, 2.25, 8.21], [6.98, 8.14, 9.31], [9.84, 6.47, 1.02], [5.76, 0.02, 7.95], [4.7, 9.0, 10.63], [9.74, 8.91, 2.82], [10.51, 4.07, 3.42], [6.51, 11.11, 2.79], [0.91, 5.53, 8.39], [9.98, 7.52, 9.08], [3.68, 5.34, 1.08], [0.07, 10.13, 10.07], [4.23, 9.82, 2.52], [0.05, 1.2, 3.34], [5.94, 6.14, 11.17], [3.16, 11.2, 9.28], [8.93, 9.2, 5.46], [5.71, 3.73, 1.96], [5.01, 7.53, 1.94], [1.68, 2.83, 9.4], [5.02, 1.62, 10.64], [0.71, 9.09, 4.34], [8.91, 10.64, 8.04], [7.77, 8.23, 0.78], [9.83, 4.48, 9.12], [5.88, 5.58, 8.76], [8.34, 6.12, 7.21], [1.9, 0.35, 6.95], [6.28, 6.97, 5.57], [10.41, 1.84, 8.71], [3.14, 7.84, 3.94]], "Sr": [[6.8, 1.73, 1.12], [2.13, 9.13, 10.52], [0.47, 1.04, 10.75], [0.62, 5.06, 0.3], [8.91, 9.78, 10.35], [8.62, 4.56, 5.0], [7.1, 9.04, 7.0], [11.2, 9.59, 7.76], [4.78, 3.98, 10.28], [3.59, 9.86, 6.97], [1.22, 4.86, 4.93], [4.47, 3.43, 4.2], [8.79, 11.09, 3.85], [8.21, 6.11, 10.27]], "Ta": [[5.71, 5.56, 1.77], [8.74, 7.37, 2.19], [10.4, 2.67, 2.32], [10.1, 6.27, 7.7], [8.88, 2.76, 9.95], [10.26, 8.25, 4.69], [9.3, 1.01, 7.13], [2.14, 1.43, 2.61], [5.31, 7.4, 9.66], [3.01, 6.59, 2.34]], "Zr": [[5.32, 7.87, 4.09], [5.16, 11.11, 9.89], [2.82, 1.76, 8.2], [6.17, 1.91, 6.98], [6.08, 9.35, 1.48], [5.61, 5.58, 6.82], [4.86, 0.03, 3.88], [0.92, 1.32, 5.49], [0.17, 3.52, 7.91], [2.16, 9.5, 3.0], [2.63, 6.56, 8.05]]}}, "density": {"method": "The volume that VASP's r²SCAN+rVV10 gave after the learned potential's quench.", "known_error": "It was 4% from the measured density (root mean square) in 45 oxide glasses and dense films.", "g_per_cm3": 5.9}, "thermal_conductivity": {"method": "Calculated by the harmonic theory of Allen and Feldman, in r²SCAN+rVV10 without spin, by our plane-wave PAW DFT code. That relaxed the cell's atoms again at its volume, to 0.003 eV/Å, and found its force constants by perturbation theory, at 500 eV and Γ. They were interpolated to 4×4×4 wavevectors, with the long-ranged forces of the Born charges. A mode's diffusivity sums its couplings to the others by the heat flux, and we gave that sum's delta function a Gaussian's standard deviation of 1 meV, which is four spacings of the lower half of the modes. The modes have Bose–Einstein statistics, and the structure is frozen at every temperature. Anharmonicity, the long free paths of sound waves, any electrons' heat and a film's interfaces are left out.", "known_error": "It usually reads low, and it failed its check on films. For about 55 bulk oxide glasses at room temperature, it gave a median 0.8 of the measured value, and 0.65 to 1.1 for eight in ten. About a quarter of those were measured as diffusivities, which we multiplied by our own heat capacities. For 19 oxide and nitride films the median was 0.8 too, but that range was 0.5 to 1.6, and it predicted the changes between one laboratory's films no better than assuming none. In–Zn and In–Ga–Zn oxides read 0.45 to 0.75, and no oxide of Hf or Zr could be checked. Other temperatures are nearly unchecked, and the cold values can be much lower still, as Si₃N₄'s was at 100 K.", "cautions": ["Some of these results are doubtful; see the notes after them."], "at_300_k_w_per_m_k": 0.643, "along_x_y_and_z_at_300_k_w_per_m_k": [0.649, 0.642, 0.637], "by_temperature_w_per_m_k": {"100 K": 0.348, "150 K": 0.461, "200 K": 0.543, "250 K": 0.601, "300 K": 0.643, "400 K": 0.694, "500 K": 0.723, "600 K": 0.74}, "notes_on_the_results": {"cautions": ["In this cell, some interpolated modes away from Γ are imaginary, and are left out."]}}, "dielectric_response": {"method": "Perturbation theory in r²SCAN+rVV10 by our DFT code, on a shifted 2×2×2 mesh, with the ions' part from the harmonic modes at Γ. One soft mode can dominate that part in a cell.", "known_error": "These weren't themselves checked against measurements. In 356 oxide cells both constants were a median 2% above those of a method in VASP, whose static constant erred by about 25% against measured oxides. That one was 1.6 to 1.8 times too high for five of nine films with much La or Zr, and only 0.4 to 0.6 of the four highest measured constants, those of Nb₂O₅, SrTa₂O₆, LaLuO₃ and a bismuth borate.", "electronic_dielectric_constant": 3.77, "static_dielectric_constant": 19.4, "mean_born_charges_e": {"O": -2.28, "Sr": 2.63, "Ta": 5.14, "Zr": 4.64}}, "run_times": ["r²SCAN+rVV10 relaxation, perturbation theory with a field and Allen–Feldman sums in our DFT code (96 atoms): 568 s on 16 vCPUs (AMD EPYC)."]}